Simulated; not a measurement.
{"formula": "Eu3Cu2Zn2P4", "space_group": "P-3m1", "property": "Mössbauer parameters", "of": {"nucleus": "151Eu"}, "method": {"name": "r²SCAN", "program": "our DFT code", "known_error": "In our tests its isomer shifts missed 26 measured ones by 1.3 mm/s on average, of a range of 14."}, "notes": ["The parameters are for atoms at rest. Velocities are for the γ ray of 21.54 keV. The coupling is eQVzz, for the ground level's tabulated quadrupole moment Q of +903 mb (Stone, IAEA, INDC(NDS)-0833, 2021). A site's number counts its element's sites in the structure's order.", "The isomer shift is against EuF₃, from the density at the nucleus by a straight line that is fitted to the measured shifts of 26 sites. It spreads the shifts of Eu(II) about half as widely again as they are measured. For Eu(III) it has held only in oxides and a fluoride. Beside Cl and Br, r²SCAN left that ion partly divalent, and its shift 4 mm/s too low. We haven't compared this nucleus's calculated couplings with measured ones.", "Spin–orbit coupling is left out, which can move the gradients at and beside Eu. In our tests it moved some heavy elements' by next to nothing, and Bi's in Bi₂Se₃ by over half.", "The gradients are those of the magnetic state, whose order, uneven filling of the orbitals or slight distortion can give a site a gradient or an asymmetry that the structure's symmetry forbids.", "In a metal, Eu that is really trivalent or of intermediate valence can come out too nearly divalent, with a shift that is several mm/s too low.", "The remaining notes are on the crystal's structure and ground state.", "r²SCAN puts Eu's filled 4f levels too high, which narrows the gap of a compound of divalent Eu or closes it, and its volume can be 5% too small.", "r²SCAN can choose the wrong magnetic order in a metal."], "caution": "The crystal's structure or ground state is in some doubt; see the notes after the results.", "structure": {"cell": {"a": 4.045, "c": 15.14}, "sites": [["Eu", "1a", 0, 0, 0], ["Eu", "2c", 0, 0, 0.2715], ["Cu", "2d", "1/3", "2/3", 0.1361], ["Zn", "2d", "1/3", "2/3", 0.5608], ["P", "2d", "1/3", "2/3", 0.3947], ["P", "2d", "1/3", "2/3", 0.8637]], "relaxed_in": "r²SCAN", "starting_structure": "a measured one from the Crystallography Open Database"}, "values": {"sites": {"Eu1": {"isomer_shift_mm_per_s": -8.9, "quadrupole_coupling_mm_per_s": -5.63, "Vzz_1e21_V_per_m2": -4.48, "asymmetry": 0, "Vzz_axis": "along c"}, "Eu2": {"isomer_shift_mm_per_s": -9.4, "quadrupole_coupling_mm_per_s": -3.11, "Vzz_1e21_V_per_m2": -2.48, "asymmetry": 0, "Vzz_axis": "along c"}}, "mean_isomer_shift_mm_per_s": -9.2}, "ground_state": {"method": "r²SCAN", "program": "our DFT code", "energy_above_hull_meV_per_atom": 0, "magnetic_order": "ferromagnetic", "kind_of_order_is_decided_in_this_method": false}, "repeats": [{"of": "a Mössbauer calculation", "report": ["Mössbauer parameters of ¹⁵¹Eu, by VASP in r²SCAN, for the crystal at rest. Every atom is held where it was in our DFT code's calculation of the quadrupole splitting.", "Eu1: quadrupole coupling eQVzz −4.73 mm/s, from Vzz = −3.76 along c and η = 0.", "Eu2: quadrupole coupling eQVzz −2.71 mm/s, from Vzz = −2.16 along c and η = 0.", "Vzz is in 10²¹ V/m², and the coupling is for Q = +903 mb, which is the ground level's.", "Spin–orbit coupling is left out, which can move the gradients at and beside Eu.", "By ABINIT in r²SCAN, with every atom held where it was in our DFT code's calculation, the isomer shift of ¹⁵¹Eu is −8.4 mm/s at Eu1 and −9.2 mm/s at Eu2, with a mean of −8.9. ABINIT freezes the core electrons, so it has a straight-line calibration of its own, which misses 25 measured sites by 1.3 mm/s on average.", "ABINIT's shift is for our DFT code's structure, and comes from a line of its own, fitted to nearly the same measured crystals. The number of sites follows from the structure, which the repeat holds, so it isn't checked."], "run_times": {"this_calculation": ["ABINIT, r²SCAN electron densities at the nuclei with their ground state (11 atoms, 225 k-points, spin-polarised): 96 min on 16 vCPUs (Intel Xeon)."]}}], "notes_on_the_results": {"notes": ["No hyperfine field is given, since in our tests at Eu and Gd its contact part was 3 to 8 times the whole measured field.", "The remaining notes are on the crystal's structure and ground state.", "Its volume ends 5% smaller than in the measured structure from which it began, which is beyond the usual error.", "The magnetic order is undecided, since the lowest states are too close to rank with confidence."]}}